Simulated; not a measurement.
{"formula": "ZrTaB4", "space_group": "P6/mmm", "property": "Bader charges", "method": {"name": "r²SCAN, with Bader's analysis of the density", "program": "our DFT code", "known_error": "In our tests on over 100 crystals, our DFT code's and VASP's mean charges of an element differed by 0.01 e in the median, and by about 0.3 e at most, in perchlorates, where our DFT code's match a calculation with all the electrons."}, "notes": ["A Bader charge is not an oxidation state: in a salt it's usually smaller, and in an alloy it also counts how the atoms share the space.", "Our own script averages the atoms' charges, and gives any maximum of the density on a bond between two like atoms of a non-metal or metalloid to those atoms.", "Electrons between the atoms, as in an electride, count as an atom's unless the density has a maximum there.", "The values leave out spin–orbit coupling."], "structure": {"cell": {"a": 3.125, "c": 6.846}, "sites": [["Zr", "1a", 0, 0, 0], ["Ta", "1b", 0, 0, 0.5], ["B", "4h", "1/3", "2/3", 0.2601]], "relaxed_in": "r²SCAN", "starting_structure": "a calculated one from the Materials Project"}, "values": {"mean_charges_e": {"Zr": 1.58, "Ta": 1.56, "B": -0.79}, "mean_basin_volumes_Å3": {"Zr": 11.8, "Ta": 11.4, "B": 8.7}}, "ground_state": {"method": "r²SCAN", "program": "our DFT code", "energy_above_hull_meV_per_atom": 13, "magnetic_order": "none"}, "run_times": {"this_property": ["Our DFT code, r²SCAN single point with Bader charges (6 atoms, 2,048 k-points): 15 s on 4 vCPUs (AMD EPYC)."]}}